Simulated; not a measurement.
{"formula": "KV5Se8", "space_group": "Cm", "property": "relaxed structure and formation energy", "method": {"name": "r²SCAN", "program": "dft", "known_error": "On compounds other than oxides and halides in our tests, it missed measured formation enthalpies by 0.06 eV per atom and volumes by 1.6% on average. Its competing phases and elements may have used any of our builds. Put on one zero, their energies agreed within 0.13 meV per atom in nine of ten, but about one magnetic run in fifty ended in another state."}, "notes": ["DFT took every step of the relaxation. No distortion of lower symmetry was looked for, except any that an order of spins or orbitals brings, so the crystal may be unstable against one.", "The hull is built from a list of measured and predicted phases of these elements, in the same method. Most of those were relaxed by a learned potential and then loosely by DFT, which in a few left the potential's cell as it was.", "In our tests the cohesive energies of 22 transition metals missed by 0.4 eV per atom on average, and a compound carries its elements' errors in proportion.", "A label such as V1 counts that element's sites, in the structure's order.", "The formation energy is relative to bcc K, bcc V and trigonal Se.", "r²SCAN can choose the wrong magnetic order, or give one to a crystal that really has none."], "caution": "Some of these results are doubtful; see the notes after them.", "values": {"formation_energy_eV_per_atom": -1.073, "energy_above_hull_meV_per_atom": 0, "cohesive_energy_eV_per_atom": 4.25, "band_gap_eV": 0.22, "gap_is_direct": true, "least_direct_gap_eV": 0.22, "density_g_per_cm3": 5.14, "volume_Å3_per_atom": 21.36, "magnetic_order": "ferromagnetic", "kind_of_order_is_decided_in_this_method": false, "net_moment_μB_per_formula_unit": 10.0, "dimensions_of_bonding": 3, "is_polar": true, "nearest_neighbours_Å": {"V–Se": 2.4, "K–Se": 3.37}, "neighbours": {"K": "10 Se at 3.37 to 3.70 Å and 2 K at 3.67 Å", "V1, V2 and V4": "6 Se at 2.40 to 2.71 Å and 3 V at 3.16 to 3.27 Å [VSe₆ octahedron, uneven bonds, angles 81 to 100°]", "V3": "6 Se at 2.47 to 2.66 Å and 2 V at 3.23 Å [VSe₆ octahedron, angles 85 to 99°]", "V5": "6 Se (3 at 2.51, 1 at 2.61 and 2 at 2.66 Å) and 1 V at 3.16 Å [VSe₆ octahedron, angles 83 to 97°]", "Se1 and Se8": "4 V at 2.44 to 2.71 Å and 1 K at 3.59 to 3.70 Å", "Se2 and Se7": "5 V at 2.61 to 2.70 Å", "Se3, Se5 and Se6": "3 V at 2.40 to 2.54 Å and 2 K at 3.40 to 3.67 Å", "Se4": "3 V (2 at 2.51 and 1 at 2.66 Å) and 2 K at 3.37 Å"}, "lowest_mixture_of_other_formulas": [{"formula": "V3Se4", "space_group": "C2/m", "share_of_atoms": 0.5, "formation_energy_eV_per_atom": -1.047, "structure_is_from": "the Materials Project"}, {"formula": "KV2Se4", "space_group": "P-1", "share_of_atoms": 0.5, "formation_energy_eV_per_atom": -1.098, "structure_is_from": "our own calculations"}], "energy_above_that_mixture_meV_per_atom": 0}, "structure": {"cell": {"a": 18.821, "b": 3.675, "c": 8.963, "beta": 105.25}, "sites": [["K", "2a", 0, 0, 0], ["V", "2a", 0.1523, 0, 0.4875], ["V", "2a", 0.2192, 0, 0.8636], ["V", "2a", 0.5132, 0, 0.5004], ["V", "2a", 0.7951, 0, 0.1615], ["V", "2a", 0.8468, 0, 0.5268], ["Se", "2a", 0.0799, 0, 0.6773], ["Se", "2a", 0.2631, 0, 0.3493], ["Se", "2a", 0.3443, 0, 0.0199], ["Se", "2a", 0.4224, 0, 0.6832], ["Se", "2a", 0.5884, 0, 0.3127], ["Se", "2a", 0.6689, 0, 0.999], ["Se", "2a", 0.7409, 0, 0.6658], ["Se", "2a", 0.9305, 0, 0.3495]], "relaxed_in": "r²SCAN", "before_relaxation": {"source": "a calculated one from the Materials Project", "space_group": "C2/m", "cell": {"a": 18.597, "b": 3.7, "c": 8.963, "beta": 104.49}, "sites": [["K", "2a", 0, 0, 0], ["V", "2d", 0, 0.5, 0.5], ["V", "4i", 0.1507, 0, 0.4802], ["V", "4i", 0.2128, 0, 0.8504], ["Se", "4i", 0.0737, 0, 0.6672], ["Se", "4i", 0.261, 0, 0.3425], ["Se", "4i", 0.3385, 0, 0.0116], ["Se", "4i", 0.4151, 0, 0.6847]]}}, "notes_on_the_results": {"notes": ["The crystal's relaxation began in space group C2/m with 14 atoms in the primitive cell, and didn't keep that symmetry.", "Through their 6 Se, V1 and V5 each share a face with 1 V, edges with 6 V, and corners with 4 V (V–Se–V 126 to 133°). Through their 6 Se, V2 and V4 each share a face with 1 V, edges with 4 V, and corners with 6 V (V–Se–V 126 to 133°). Through its 6 Se, V3 shares edges with 6 V, and corners with 4 V (V–Se–V 129 to 133°). That count leaves out K.", "Started from a learned potential's guess instead, DFT relaxes the crystal into another form, which isn't clearly lower.", "Another structure of this formula, one from the Materials Project in space group C2/m, lies 6 meV per atom above the crystal.", "The magnetic order is undecided, since an order that lay near or below parallel spins in rougher runs has no final run on this structure.", "The band gap is direct, at the zone-boundary point k = (1, 0, 0). Both edges of the gap belong to the majority spin. The valence bands are as high at a point near k = (0.8, 0, −0.11), to within 0.01 eV. Here k is in the reciprocal axes of the conventional cell.", "Calculated moments can open a gap as narrow as this crystal's in one that is really a metal, as r²SCAN's do in TaSe₂, though a real gap may also be wider."]}, "run_times": {"relaxation_and_ground_state": ["r²SCAN single point, 2 runs (14 atoms, spin-polarised): 17 s (40 k-points) and 25 s (36 k-points) on 4 vCPUs (AMD EPYC).", "r²SCAN single point, 74 runs: from 10 s (14 atoms, 192 k-points, light settings) to 2.0 min (28 atoms, 96 k-points, spin-polarised, light settings) on 16 vCPUs (AMD EPYC), summing to 49 min.", "r²SCAN relaxation, 13 runs (spin-polarised): from 14 s (14 atoms, 60 k-points, 3 steps) to 2.8 min (28 atoms, 75 k-points, 6 steps) on 16 vCPUs, summing to 13 min.", "r²SCAN single point with band energies, 3 runs (14 atoms, 432 k-points, spin-polarised): from 68 s (bands at 15 k-points) to 1.9 min (bands at 158 k-points) on 16 vCPUs (AMD EPYC), summing to 4.3 min.", "Together these used 18 vCPU-hours."]}}